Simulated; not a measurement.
{"formula": "LiAg3Pd3O8", "space_group": "C2/m", "property": "band gap", "method": {"name": "HSE06, without phonons or spin–orbit coupling, but for the values that name the coupling", "program": "dft", "known_error": "We have no test on such crystals, and in our tests on nine compounds of Pd, Pt or Ir without moments, none an oxide, fluoride or chloride, HSE06 missed the measured gap by 0.3 eV on average, either way."}, "notes": ["HSE06's band edges were sought on its k-mesh, at points where the ground state's bands lie at or near their edges, and where its own levels pointed to a narrower gap. So a place that symmetry doesn't fix is usually taken from those bands, and is only rough.", "The change that spin–orbit coupling makes to the gap is from HSE06 made self-consistent with it.", "Coordinates of k are in the reciprocal axes of the conventional cell."], "structure": {"cell": {"a": 10.487, "b": 6.02, "c": 6.941, "beta": 116.85}, "sites": [["Li", "2a", 0, 0, 0], ["Ag", "2d", 0, 0.5, 0.5], ["Ag", "4f", 0.25, 0.25, 0.5], ["Pd", "2b", 0, 0.5, 0], ["Pd", "4e", 0.25, 0.25, 0], ["O", "4i", 0.1242, 0, 0.8291], ["O", "4i", 0.3827, 0, 0.1626], ["O", "8j", 0.1354, 0.2554, 0.1665]], "relaxed_in": "r²SCAN", "starting_structure": "a calculated one from the Alexandria database"}, "values": {"band_gap_eV": 1.21, "gap_type": "indirect", "valence_top_at": "Γ", "conduction_bottom_at": "near k = (0.79, 0.01, −0.27)", "least_direct_gap_eV": 1.42, "least_direct_gap_at": "near k = (0.75, 0, −0.27)", "band_gap_with_spin_orbit_eV": 1.21, "least_direct_gap_with_spin_orbit_eV": 1.42}, "ground_state": {"method": "r²SCAN", "program": "dft", "energy_above_hull_meV_per_atom": 53, "band_gap_eV": 0.07, "magnetic_order": "none"}, "run_times": {"this_property": ["HSE06 single point with band energies, 2 runs (15 atoms, bands at 6 k-points): 31 s (72 k-points) and 36 s (48 k-points) on 16 vCPUs (Intel Xeon).", "r²SCAN+SOC single point with band energies (15 atoms, 60 k-points, with a search for the band edges over many further k-points): 17 s on 16 vCPUs (Intel Xeon).", "HSE06+SOC single point with band energies (15 atoms, 48 k-points, bands at 2 k-points): 4.0 min on 32 vCPUs (Intel Xeon).", "Together these used 2.5 vCPU-hours."]}}